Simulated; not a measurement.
{"material": "amorphous Ga₀.₆Ta₀.₄O₁.₆₃N₀.₁₈ on 4H-SiC", "family": "amorphous insulators on GaN and silicon carbide", "design": {"channel": "4H-SiC", "host": "Ga", "guest": "Ta", "share": 0.4, "nitrogen": 0.1}, "what": "one periodic stack of amorphous Ga₀.₆Ta₀.₄O₁.₆₃N₀.₁₈ and 4H-SiC(0001), with two interfaces", "formula": "Ga23Ta15C120H24N8O72Si120", "method": "Quenched from the melt with the learned potential PET-MAD, and partly relaxed in r²SCAN with the channel's inner planes held. The barriers use this stack's line-up, HSE06 edges for the channel, and dielectric-dependent PBE0 edges for the vibrating glass. The channel is two mirrored halves, whose backs are capped with hydrogen and face each other across a gap.", "check_against_measurements": {"summary": "Barriers for holes were compared with 18 photoemission values from three groups, mostly of simple oxides on GaN. A change of insulator within one group's values was 0.63 eV off, against 1.03 eV for predicting no change, but among the metal oxides alone it was hardly better than predicting no change. Barriers for electrons failed the same check (1.6 eV off, no better than no change), and oxynitrides, the interface's own dipole and the other properties are unchecked.", "properties": {"barrier for holes": {"bar": "missed, with an error in a change of 0.63 eV, where 0.5 was allowed and predicting no change gives 1.03", "least_change_taken_as_resolved": "0.65 eV"}}, "failed": {"barrier for electrons": "an error in a change of 1.63 eV, against a bar of 0.50 and 1.60 for predicting no change"}}, "known_limit": "Against 12 measured cases on GaN and SiC, ten of this method's conduction edges were within about 0.8 eV, as often high as low. MgO's was about 3 eV too low, and that of an oxide of Al and Ti 1.5 eV too high. So a change in the barrier for electrons between insulators was no better than predicting none.", "caveats": ["By our own rule, a cell is partly crystallised if its cations' strongest Bragg peak is over half a perfect crystal's. Glassy ones have 0.15 to 0.4 of it, and some lie between.", "The hybrid's gaps of these glasses can miss those of real films by about 2 eV either way. Silica's is 9.9 eV against a measured 8.9 (Afanas'ev and Stesmans, 2000), and MgO's barriers on GaN are 2.3 eV for holes and 0.1 for electrons, against a measured 1.2 and 2.8 (Supardan and colleagues, 2019)."], "quench_ps": 13.8, "partly_crystallised": false, "strongest_bragg_peak_of_the_cations": 0.234, "barriers_ev": {"electrons": 0.205, "holes": 1.908}, "r2scan_gap_at_one_k_point_ev": 2.231, "largest_force_left_ev_angstrom": 0.066, "structure_from_learned_potential": {"lattice_angstrom": [[9.228, 5.328, 0.0], [-9.228, 5.328, 0.0], [0.0, 0.0, 46.337]], "sites_fractional": [["Si", 0.9979, 0.4999, 0.5922], ["Si", 0.1629, 0.8354, 0.5921], ["Si", 0.9992, 0.0011, 0.5901], ["Si", 0.1651, 0.332, 0.591], ["Si", 0.3311, 0.6659, 0.5906], ["Si", 0.3338, 0.1694, 0.5918], ["Si", 0.5013, 0.5001, 0.5914], ["Si", 0.6632, 0.832, 0.5908], ["Si", 0.493, 0.9962, 0.5929], ["Si", 0.6691, 0.3368, 0.5942], ["Si", 0.8333, 0.6701, 0.5912], ["Si", 0.8276, 0.1611, 0.5925], ["C", 0.164, 0.6675, 0.5782], ["C", 0.33, 0.0007, 0.5783], ["C", 0.1666, 0.1678, 0.5777], ["C", 0.3322, 0.4989, 0.5781], ["C", 0.4973, 0.8327, 0.5777], ["C", 0.5011, 0.3334, 0.5784], ["C", 0.6657, 0.6668, 0.5775], ["C", 0.8311, 0.9985, 0.5776], ["C", 0.663, 0.1653, 0.5796], ["C", 0.8341, 0.502, 0.5786], ["C", 0.9991, 0.8347, 0.5775], ["C", 0.9968, 0.3316, 0.579], ["Si", 0.1659, 0.667, 0.5373], ["Si", 0.3329, 0.0002, 0.5375], ["Si", 0.167, 0.167, 0.5369], ["Si", 0.3332, 0.4997, 0.5372], ["Si", 0.4995, 0.8335, 0.5371], ["Si", 0.5006, 0.3331, 0.5376], ["Si", 0.6665, 0.6665, 0.537], ["Si", 0.8327, 0.9998, 0.537], ["Si", 0.6657, 0.1664, 0.5381], ["Si", 0.8333, 0.5001, 0.5376], ["Si", 0.0, 0.8334, 0.5369], ["Si", 0.999, 0.333, 0.5376], ["C", 0.1667, 0.5, 0.5236], ["C", 0.3333, 0.8333, 0.5236], ["C", 0.1667, 1.0, 0.5236], ["C", 0.3333, 0.3333, 0.5236], ["C", 0.5, 0.6667, 0.5236], ["C", 0.5, 0.1667, 0.5236], ["C", 0.6667, 0.5, 0.5236], ["C", 0.8333, 0.8333, 0.5236], ["C", 0.6667, 1.0, 0.5236], ["C", 0.8333, 0.3333, 0.5236], ["C", 0.0, 0.6667, 0.5236], ["C", 0.0, 0.1667, 0.5236], ["Si", 0.1667, 0.5, 0.4827], ["Si", 0.3333, 0.8333, 0.4827], ["Si", 0.1667, 1.0, 0.4827], ["Si", 0.3333, 0.3333, 0.4827], ["Si", 0.5, 0.6667, 0.4827], ["Si", 0.5, 0.1667, 0.4827], ["Si", 0.6667, 0.5, 0.4827], ["Si", 0.8333, 0.8333, 0.4827], ["Si", 0.6667, 1.0, 0.4827], ["Si", 0.8333, 0.3333, 0.4827], ["Si", 0.0, 0.6667, 0.4827], ["Si", 0.0, 0.1667, 0.4827], ["C", 0.1667, 0.6667, 0.4691], ["C", 0.3333, 0.0, 0.4691], ["C", 0.1667, 0.1667, 0.4691], ["C", 0.3333, 0.5, 0.4691], ["C", 0.5, 0.8333, 0.4691], ["C", 0.5, 0.3333, 0.4691], ["C", 0.6667, 0.6667, 0.4691], ["C", 0.8333, 0.0, 0.4691], ["C", 0.6667, 0.1667, 0.4691], ["C", 0.8333, 0.5, 0.4691], ["C", 0.0, 0.8333, 0.4691], ["C", 0.0, 0.3333, 0.4691], ["Si", 0.1667, 0.6667, 0.4284], ["Si", 0.3333, 0.0, 0.4284], ["Si", 0.1667, 0.1667, 0.4284], ["Si", 0.3333, 0.5, 0.4284], ["Si", 0.5, 0.8333, 0.4284], ["Si", 0.5, 0.3333, 0.4284], ["Si", 0.6667, 0.6667, 0.4284], ["Si", 0.8333, 0.0, 0.4284], ["Si", 0.6667, 0.1667, 0.4284], ["Si", 0.8333, 0.5, 0.4284], ["Si", 0.0, 0.8333, 0.4284], ["Si", 0.0, 0.3333, 0.4284], ["C", 1.0, 0.5, 0.4149], ["C", 0.1667, 0.8333, 0.4149], ["C", 0.0, 0.0, 0.4149], ["C", 0.1667, 0.3333, 0.4149], ["C", 0.3333, 0.6667, 0.4149], ["C", 0.3333, 0.1667, 0.4149], ["C", 0.5, 0.5, 0.4149], ["C", 0.6667, 0.8333, 0.4149], ["C", 0.5, 1.0, 0.4149], ["C", 0.6667, 0.3333, 0.4149], ["C", 0.8333, 0.6667, 0.4149], ["C", 0.8333, 0.1667, 0.4149], ["Si", 1.0, 0.5, 0.3741], ["Si", 0.1667, 0.8333, 0.3741], ["Si", 0.0, 0.0, 0.3741], ["Si", 0.1667, 0.3333, 0.3741], ["Si", 0.3333, 0.6667, 0.3741], ["Si", 0.3333, 0.1667, 0.3741], ["Si", 0.5, 0.5, 0.3741], ["Si", 0.6667, 0.8333, 0.3741], ["Si", 0.5, 1.0, 0.3741], ["Si", 0.6667, 0.3333, 0.3741], ["Si", 0.8333, 0.6667, 0.3741], ["Si", 0.8333, 0.1667, 0.3741], ["C", 0.1667, 0.6667, 0.3604], ["C", 0.3333, 0.0, 0.3604], ["C", 0.1667, 0.1667, 0.3604], ["C", 0.3333, 0.5, 0.3604], ["C", 0.5, 0.8333, 0.3604], ["C", 0.5, 0.3333, 0.3604], ["C", 0.6667, 0.6667, 0.3604], ["C", 0.8333, 0.0, 0.3604], ["C", 0.6667, 0.1667, 0.3604], ["C", 0.8333, 0.5, 0.3604], ["C", 0.0, 0.8333, 0.3604], ["C", 0.0, 0.3333, 0.3604], ["H", 0.1667, 0.6667, 0.3374], ["H", 0.3333, 0.0, 0.3374], ["H", 0.1667, 0.1667, 0.3374], ["H", 0.3333, 0.5, 0.3374], ["H", 0.5, 0.8333, 0.3374], ["H", 0.5, 0.3333, 0.3374], ["H", 0.6667, 0.6667, 0.3374], ["H", 0.8333, 0.0, 0.3374], ["H", 0.6667, 0.1667, 0.3374], ["H", 0.8333, 0.5, 0.3374], ["H", 0.0, 0.8333, 0.3374], ["H", 0.0, 0.3333, 0.3374], ["Si", 0.0012, 0.5035, 0.0007], ["Si", 0.1647, 0.8362, 0.0004], ["Si", 0.9989, 0.0021, 0.9999], ["Si", 0.1674, 0.3366, 0.9999], ["Si", 0.3315, 0.6741, 0.9991], ["Si", 0.3356, 0.17, 0.0], ["Si", 0.5023, 0.5036, 0.999], ["Si", 0.6621, 0.8345, 0.0001], ["Si", 0.5006, 0.0026, 0.0003], ["Si", 0.6674, 0.3402, 0.0006], ["Si", 0.8354, 0.6747, 0.0], ["Si", 0.834, 0.1733, 0.9997], ["C", 0.1648, 0.6695, 0.0139], ["C", 0.3325, 0.0012, 0.0137], ["C", 0.1668, 0.1697, 0.0127], ["C", 0.3342, 0.5046, 0.0118], ["C", 0.4985, 0.8359, 0.0143], ["C", 0.501, 0.3376, 0.0142], ["C", 0.6673, 0.6705, 0.0135], ["C", 0.8318, 0.0039, 0.0124], ["C", 0.6681, 0.1725, 0.0133], ["C", 0.8348, 0.5056, 0.0131], ["C", 0.0001, 0.8376, 0.0141], ["C", 0.0012, 0.3366, 0.0138], ["Si", 0.1666, 0.6673, 0.0544], ["Si", 0.3331, 0.9999, 0.0543], ["Si", 0.1668, 0.1673, 0.054], ["Si", 0.3337, 0.5009, 0.0536], ["Si", 0.4994, 0.8334, 0.0545], ["Si", 0.5002, 0.3341, 0.0544], ["Si", 0.6666, 0.6672, 0.0542], ["Si", 0.8329, 0.0007, 0.0539], ["Si", 0.6669, 0.1677, 0.0543], ["Si", 0.8335, 0.501, 0.0543], ["Si", 0.9999, 0.834, 0.0546], ["Si", 0.0003, 0.3338, 0.0545], ["C", 0.1667, 0.5, 0.0678], ["C", 0.3333, 0.8333, 0.0678], ["C", 0.1667, 1.0, 0.0678], ["C", 0.3333, 0.3333, 0.0678], ["C", 0.5, 0.6667, 0.0678], ["C", 0.5, 0.1667, 0.0678], ["C", 0.6667, 0.5, 0.0678], ["C", 0.8333, 0.8333, 0.0678], ["C", 0.6667, 1.0, 0.0678], ["C", 0.8333, 0.3333, 0.0678], ["C", 0.0, 0.6667, 0.0678], ["C", 0.0, 0.1667, 0.0678], ["Si", 0.1667, 0.5, 0.1087], ["Si", 0.3333, 0.8333, 0.1087], ["Si", 0.1667, 1.0, 0.1087], ["Si", 0.3333, 0.3333, 0.1087], ["Si", 0.5, 0.6667, 0.1087], ["Si", 0.5, 0.1667, 0.1087], ["Si", 0.6667, 0.5, 0.1087], ["Si", 0.8333, 0.8333, 0.1087], ["Si", 0.6667, 1.0, 0.1087], ["Si", 0.8333, 0.3333, 0.1087], ["Si", 0.0, 0.6667, 0.1087], ["Si", 0.0, 0.1667, 0.1087], ["C", 0.1667, 0.6667, 0.1223], ["C", 0.3333, 0.0, 0.1223], ["C", 0.1667, 0.1667, 0.1223], ["C", 0.3333, 0.5, 0.1223], ["C", 0.5, 0.8333, 0.1223], ["C", 0.5, 0.3333, 0.1223], ["C", 0.6667, 0.6667, 0.1223], ["C", 0.8333, 0.0, 0.1223], ["C", 0.6667, 0.1667, 0.1223], ["C", 0.8333, 0.5, 0.1223], ["C", 0.0, 0.8333, 0.1223], ["C", 0.0, 0.3333, 0.1223], ["Si", 0.1667, 0.6667, 0.163], ["Si", 0.3333, 0.0, 0.163], ["Si", 0.1667, 0.1667, 0.163], ["Si", 0.3333, 0.5, 0.163], ["Si", 0.5, 0.8333, 0.163], ["Si", 0.5, 0.3333, 0.163], ["Si", 0.6667, 0.6667, 0.163], ["Si", 0.8333, 0.0, 0.163], ["Si", 0.6667, 0.1667, 0.163], ["Si", 0.8333, 0.5, 0.163], ["Si", 0.0, 0.8333, 0.163], ["Si", 0.0, 0.3333, 0.163], ["C", 1.0, 0.5, 0.1765], ["C", 0.1667, 0.8333, 0.1765], ["C", 0.0, 0.0, 0.1765], ["C", 0.1667, 0.3333, 0.1765], ["C", 0.3333, 0.6667, 0.1765], ["C", 0.3333, 0.1667, 0.1765], ["C", 0.5, 0.5, 0.1765], ["C", 0.6667, 0.8333, 0.1765], ["C", 0.5, 1.0, 0.1765], ["C", 0.6667, 0.3333, 0.1765], ["C", 0.8333, 0.6667, 0.1765], ["C", 0.8333, 0.1667, 0.1765], ["Si", 1.0, 0.5, 0.2174], ["Si", 0.1667, 0.8333, 0.2174], ["Si", 0.0, 0.0, 0.2174], ["Si", 0.1667, 0.3333, 0.2174], ["Si", 0.3333, 0.6667, 0.2174], ["Si", 0.3333, 0.1667, 0.2174], ["Si", 0.5, 0.5, 0.2174], ["Si", 0.6667, 0.8333, 0.2174], ["Si", 0.5, 1.0, 0.2174], ["Si", 0.6667, 0.3333, 0.2174], ["Si", 0.8333, 0.6667, 0.2174], ["Si", 0.8333, 0.1667, 0.2174], ["C", 0.1667, 0.6667, 0.231], ["C", 0.3333, 0.0, 0.231], ["C", 0.1667, 0.1667, 0.231], ["C", 0.3333, 0.5, 0.231], ["C", 0.5, 0.8333, 0.231], ["C", 0.5, 0.3333, 0.231], ["C", 0.6667, 0.6667, 0.231], ["C", 0.8333, 0.0, 0.231], ["C", 0.6667, 0.1667, 0.231], ["C", 0.8333, 0.5, 0.231], ["C", 0.0, 0.8333, 0.231], ["C", 0.0, 0.3333, 0.231], ["H", 0.1667, 0.6667, 0.2541], ["H", 0.3333, 0.0, 0.2541], ["H", 0.1667, 0.1667, 0.2541], ["H", 0.3333, 0.5, 0.2541], ["H", 0.5, 0.8333, 0.2541], ["H", 0.5, 0.3333, 0.2541], ["H", 0.6667, 0.6667, 0.2541], ["H", 0.8333, 0.0, 0.2541], ["H", 0.6667, 0.1667, 0.2541], ["H", 0.8333, 0.5, 0.2541], ["H", 0.0, 0.8333, 0.2541], ["H", 0.0, 0.3333, 0.2541], ["Ga", 0.4138, 0.2559, 0.7099], ["O", 0.9508, 0.2997, 0.7383], ["Ta", 0.7202, 0.9883, 0.815], ["Ta", 0.0897, 0.0234, 0.7222], ["O", 0.1767, 0.0201, 0.9169], ["O", 0.5113, 0.6365, 0.6812], ["Ga", 0.1621, 0.4995, 0.6471], ["Ga", 0.1329, 0.9442, 0.8414], ["Ga", 0.7576, 0.9351, 0.8859], ["O", 0.2619, 0.4647, 0.8774], ["O", 0.9737, 0.2437, 0.9035], ["O", 0.3307, 0.858, 0.9165], ["O", 0.6597, 0.8281, 0.6262], ["N", 0.4509, 0.4294, 0.7257], ["O", 0.5108, 0.5048, 0.6267], ["O", 0.9941, 0.9879, 0.9648], ["Ta", 0.0651, 0.372, 0.8704], ["O", 0.3257, 0.9088, 0.6854], ["O", 0.3562, 0.3231, 0.6742], ["O", 0.5163, 0.5064, 0.9641], ["O", 0.1555, 0.8383, 0.628], ["O", 0.8179, 0.1349, 0.6274], ["O", 0.317, 0.66, 0.6261], ["O", 0.7983, 0.0409, 0.8524], ["O", 0.9042, 0.5988, 0.7972], ["O", 0.1499, 0.56, 0.8103], ["O", 0.7042, 0.5459, 0.8457], ["O", 0.0807, 0.0427, 0.8163], ["Ga", 0.3772, 0.9221, 0.8399], ["O", 0.596, 0.9562, 0.6769], ["O", 0.0102, 0.0083, 0.6257], ["Ta", 0.7643, 0.9987, 0.6593], ["O", 0.1485, 0.3876, 0.6806], ["Ta", 0.0365, 0.6312, 0.8252], ["O", 0.0963, 0.6635, 0.7318], ["Ta", 0.0136, 0.8797, 0.9332], ["Ga", 0.6754, 0.5202, 0.9466], ["O", 0.7302, 0.3187, 0.7759], ["Ga", 0.8333, 0.494, 0.654], ["O", 0.4529, 0.6874, 0.9132], ["Ta", 0.0118, 0.3398, 0.9409], ["O", 0.284, 0.0913, 0.7298], ["O", 0.7146, 0.5454, 0.9086], ["Ga", 0.3109, 0.8323, 0.6477], ["N", 0.5155, 0.0124, 0.9637], ["Ga", 0.4914, 0.5417, 0.7583], ["O", 0.0188, 0.717, 0.9177], ["O", 0.3758, 0.7701, 0.8599], ["O", 0.9681, 0.6932, 0.6744], ["Ga", 0.7557, 0.5003, 0.771], ["N", 0.3206, 0.6973, 0.9628], ["O", 0.9906, 0.4924, 0.8576], ["Ga", 0.9679, 0.324, 0.6986], ["Ga", 0.6327, 0.5943, 0.7081], ["Ga", 0.5136, 0.0439, 0.6974], ["N", 0.8023, 0.8392, 0.6708], ["Ga", 0.9319, 0.6158, 0.7115], ["O", 0.8927, 0.4394, 0.689], ["Ta", 0.517, 0.8613, 0.9394], ["O", 0.8544, 0.2018, 0.9639], ["O", 0.9784, 0.7597, 0.8537], ["N", 0.6538, 0.7392, 0.8712], ["O", 0.6529, 0.1484, 0.7255], ["O", 0.0507, 0.1088, 0.757], ["Ga", 0.6381, 0.6636, 0.6504], ["Ga", 0.3395, 0.0403, 0.8975], ["Ga", 0.5459, 0.8197, 0.7505], ["O", 0.543, 0.976, 0.82], ["O", 0.2118, 0.6577, 0.6722], ["Ta", 0.2649, 0.7279, 0.7113], ["O", 0.3482, 0.1726, 0.9656], ["O", 0.0695, 0.2788, 0.8383], ["O", 0.1647, 0.3321, 0.6273], ["O", 0.7136, 0.8141, 0.811], ["O", 0.8354, 0.6792, 0.9642], ["Ta", 0.0749, 0.1858, 0.7951], ["O", 0.7657, 0.5507, 0.7327], ["N", 0.3122, 0.0312, 0.8585], ["O", 0.4343, 0.6607, 0.7768], ["O", 0.0085, 0.4997, 0.9646], ["O", 0.1528, 0.3343, 0.9634], ["N", 0.6793, 0.3538, 0.6306], ["O", 0.6027, 0.5162, 0.7863], ["O", 0.6759, 0.5233, 0.6736], ["Ta", 0.1807, 0.6983, 0.9362], ["O", 0.1416, 0.8238, 0.9648], ["Ta", 0.7714, 0.1934, 0.7562], ["O", 0.6655, 0.3492, 0.9642], ["Ga", 0.5183, 0.3313, 0.6516], ["O", 0.1064, 0.5121, 0.9157], ["O", 0.6767, 0.9872, 0.7697], ["Ga", 0.3443, 0.4774, 0.696], ["O", 0.4683, 0.9735, 0.6274], ["O", 0.6412, 0.8302, 0.965], ["O", 0.1932, 0.8246, 0.8187], ["O", 0.4391, 0.5673, 0.8328], ["O", 0.8402, 0.6881, 0.6266], ["Ga", 0.6239, 0.6181, 0.82], ["Ga", 0.5029, 0.1701, 0.9483], ["O", 0.8868, 0.1373, 0.6856], ["Ta", 0.9788, 0.8615, 0.6573], ["O", 0.5166, 0.2117, 0.6849], ["Ga", 0.3062, 0.5419, 0.8044], ["O", 0.5048, 0.1859, 0.9106], ["O", 0.4352, 0.8775, 0.7312], ["O", 0.9994, 0.4959, 0.6285], ["O", 0.8821, 0.8726, 0.9033], ["O", 0.3345, 0.1859, 0.6275], ["O", 0.883, 0.1669, 0.7962], ["N", 0.0994, 0.0442, 0.6797], ["O", 0.6328, 0.7182, 0.7382], ["Ga", 0.1922, 0.1978, 0.6516], ["O", 0.2471, 0.3593, 0.7896], ["Ta", 0.4386, 0.6516, 0.8739], ["Ta", 0.7881, 0.6687, 0.877], ["O", 0.9882, 0.8331, 0.7259], ["O", 0.3045, 0.5859, 0.7226], ["O", 0.6599, 0.9762, 0.9122]]}, "structure_after_r2scan": {"lattice_angstrom": [[9.228, 5.328, 0.0], [-9.228, 5.328, 0.0], [0.0, 0.0, 46.337]], "sites_fractional": [["Si", 0.9992, 0.498, 0.5919], ["Si", 0.164, 0.8333, 0.5918], ["Si", 0.9997, 0.9985, 0.5902], ["Si", 0.1661, 0.33, 0.5908], ["Si", 0.3321, 0.6641, 0.5904], ["Si", 0.3347, 0.1676, 0.5915], ["Si", 0.5022, 0.4984, 0.5914], ["Si", 0.6641, 0.8301, 0.5905], ["Si", 0.4938, 0.9942, 0.5926], ["Si", 0.6703, 0.3344, 0.5937], ["Si", 0.8336, 0.6685, 0.591], ["Si", 0.8286, 0.1591, 0.5922], ["C", 0.165, 0.6658, 0.5782], ["C", 0.3309, 0.9992, 0.5782], ["C", 0.1668, 0.1655, 0.5778], ["C", 0.3331, 0.4973, 0.5781], ["C", 0.4983, 0.8311, 0.5776], ["C", 0.5019, 0.3319, 0.5783], ["C", 0.666, 0.6651, 0.5774], ["C", 0.8323, 0.9969, 0.5775], ["C", 0.6639, 0.1635, 0.5794], ["C", 0.8351, 0.5006, 0.5786], ["C", 0.9998, 0.8329, 0.5774], ["C", 0.9977, 0.3299, 0.5789], ["Si", 0.166, 0.6667, 0.5373], ["Si", 0.333, 0.0, 0.5374], ["Si", 0.1669, 0.1665, 0.537], ["Si", 0.3335, 0.4995, 0.5371], ["Si", 0.4997, 0.8331, 0.5371], ["Si", 0.5007, 0.3328, 0.5375], ["Si", 0.6665, 0.6662, 0.537], ["Si", 0.8329, 0.9993, 0.537], ["Si", 0.6657, 0.1659, 0.538], ["Si", 0.8336, 0.4999, 0.5376], ["Si", 0.0001, 0.8331, 0.5369], ["Si", 0.9992, 0.3326, 0.5375], ["C", 0.1667, 0.5, 0.5236], ["C", 0.3333, 0.8333, 0.5236], ["C", 0.1667, 1.0, 0.5236], ["C", 0.3333, 0.3333, 0.5236], ["C", 0.5, 0.6667, 0.5236], ["C", 0.5, 0.1667, 0.5236], ["C", 0.6667, 0.5, 0.5236], ["C", 0.8333, 0.8333, 0.5236], ["C", 0.6667, 1.0, 0.5236], ["C", 0.8333, 0.3333, 0.5236], ["C", 0.0, 0.6667, 0.5236], ["C", 0.0, 0.1667, 0.5236], ["Si", 0.1667, 0.5, 0.4827], ["Si", 0.3333, 0.8333, 0.4827], ["Si", 0.1667, 1.0, 0.4827], ["Si", 0.3333, 0.3333, 0.4827], ["Si", 0.5, 0.6667, 0.4827], ["Si", 0.5, 0.1667, 0.4827], ["Si", 0.6667, 0.5, 0.4827], ["Si", 0.8333, 0.8333, 0.4827], ["Si", 0.6667, 1.0, 0.4827], ["Si", 0.8333, 0.3333, 0.4827], ["Si", 0.0, 0.6667, 0.4827], ["Si", 0.0, 0.1667, 0.4827], ["C", 0.1667, 0.6667, 0.4691], ["C", 0.3333, 0.0, 0.4691], ["C", 0.1667, 0.1667, 0.4691], ["C", 0.3333, 0.5, 0.4691], ["C", 0.5, 0.8333, 0.4691], ["C", 0.5, 0.3333, 0.4691], ["C", 0.6667, 0.6667, 0.4691], ["C", 0.8333, 0.0, 0.4691], ["C", 0.6667, 0.1667, 0.4691], ["C", 0.8333, 0.5, 0.4691], ["C", 0.0, 0.8333, 0.4691], ["C", 0.0, 0.3333, 0.4691], ["Si", 0.1667, 0.6667, 0.4284], ["Si", 0.3333, 0.0, 0.4284], ["Si", 0.1667, 0.1667, 0.4284], ["Si", 0.3333, 0.5, 0.4284], ["Si", 0.5, 0.8333, 0.4284], ["Si", 0.5, 0.3333, 0.4284], ["Si", 0.6667, 0.6667, 0.4284], ["Si", 0.8333, 0.0, 0.4284], ["Si", 0.6667, 0.1667, 0.4284], ["Si", 0.8333, 0.5, 0.4284], ["Si", 0.0, 0.8333, 0.4284], ["Si", 0.0, 0.3333, 0.4284], ["C", 1.0, 0.5, 0.4149], ["C", 0.1667, 0.8333, 0.4149], ["C", 0.0, 0.0, 0.4149], ["C", 0.1667, 0.3333, 0.4149], ["C", 0.3333, 0.6667, 0.4149], ["C", 0.3333, 0.1667, 0.4149], ["C", 0.5, 0.5, 0.4149], ["C", 0.6667, 0.8333, 0.4149], ["C", 0.5, 1.0, 0.4149], ["C", 0.6667, 0.3333, 0.4149], ["C", 0.8333, 0.6667, 0.4149], ["C", 0.8333, 0.1667, 0.4149], ["Si", 1.0, 0.5, 0.3741], ["Si", 0.1667, 0.8333, 0.3741], ["Si", 0.0, 0.0, 0.3741], ["Si", 0.1667, 0.3333, 0.3741], ["Si", 0.3333, 0.6667, 0.3741], ["Si", 0.3333, 0.1667, 0.3741], ["Si", 0.5, 0.5, 0.3741], ["Si", 0.6667, 0.8333, 0.3741], ["Si", 0.5, 1.0, 0.3741], ["Si", 0.6667, 0.3333, 0.3741], ["Si", 0.8333, 0.6667, 0.3741], ["Si", 0.8333, 0.1667, 0.3741], ["C", 0.1667, 0.6667, 0.3604], ["C", 0.3333, 0.0, 0.3604], ["C", 0.1667, 0.1667, 0.3604], ["C", 0.3333, 0.5, 0.3604], ["C", 0.5, 0.8333, 0.3604], ["C", 0.5, 0.3333, 0.3604], ["C", 0.6667, 0.6667, 0.3604], ["C", 0.8333, 0.0, 0.3604], ["C", 0.6667, 0.1667, 0.3604], ["C", 0.8333, 0.5, 0.3604], ["C", 0.0, 0.8333, 0.3604], ["C", 0.0, 0.3333, 0.3604], ["H", 0.1667, 0.6667, 0.3374], ["H", 0.3333, 0.0, 0.3374], ["H", 0.1667, 0.1667, 0.3374], ["H", 0.3333, 0.5, 0.3374], ["H", 0.5, 0.8333, 0.3374], ["H", 0.5, 0.3333, 0.3374], ["H", 0.6667, 0.6667, 0.3374], ["H", 0.8333, 0.0, 0.3374], ["H", 0.6667, 0.1667, 0.3374], ["H", 0.8333, 0.5, 0.3374], ["H", 0.0, 0.8333, 0.3374], ["H", 0.0, 0.3333, 0.3374], ["Si", 0.0011, 0.5013, 0.0006], ["Si", 0.1647, 0.834, 0.0004], ["Si", 0.9993, 1.0, 0.9998], ["Si", 0.1679, 0.3342, 0.0002], ["Si", 0.3318, 0.6715, 0.9991], ["Si", 0.3359, 0.1681, 0.9998], ["Si", 0.5024, 0.5015, 0.999], ["Si", 0.6625, 0.8323, 0.0003], ["Si", 0.5009, 0.0002, 0.0], ["Si", 0.6668, 0.3373, 0.0007], ["Si", 0.835, 0.6724, 0.0001], ["Si", 0.8338, 0.171, 0.9999], ["C", 0.1649, 0.6678, 0.0138], ["C", 0.3327, 0.9994, 0.0134], ["C", 0.167, 0.1676, 0.0127], ["C", 0.3343, 0.5025, 0.0118], ["C", 0.499, 0.8339, 0.0142], ["C", 0.5006, 0.3355, 0.0141], ["C", 0.6674, 0.6687, 0.0135], ["C", 0.8322, 0.0019, 0.0122], ["C", 0.6678, 0.1703, 0.0133], ["C", 0.8347, 0.5034, 0.0129], ["C", 0.0002, 0.8357, 0.014], ["C", 0.0014, 0.3349, 0.0138], ["Si", 0.1665, 0.6669, 0.0544], ["Si", 0.3331, 0.9995, 0.0541], ["Si", 0.1668, 0.1667, 0.054], ["Si", 0.3338, 0.5006, 0.0536], ["Si", 0.4994, 0.8331, 0.0544], ["Si", 0.5, 0.3337, 0.0543], ["Si", 0.6666, 0.6668, 0.0542], ["Si", 0.8329, 0.0003, 0.0539], ["Si", 0.6667, 0.1672, 0.0542], ["Si", 0.8335, 0.5006, 0.0542], ["Si", 0.9999, 0.8336, 0.0545], ["Si", 0.0003, 0.3335, 0.0545], ["C", 0.1667, 0.5, 0.0678], ["C", 0.3333, 0.8333, 0.0678], ["C", 0.1667, 1.0, 0.0678], ["C", 0.3333, 0.3333, 0.0678], ["C", 0.5, 0.6667, 0.0678], ["C", 0.5, 0.1667, 0.0678], ["C", 0.6667, 0.5, 0.0678], ["C", 0.8333, 0.8333, 0.0678], ["C", 0.6667, 1.0, 0.0678], ["C", 0.8333, 0.3333, 0.0678], ["C", 0.0, 0.6667, 0.0678], ["C", 0.0, 0.1667, 0.0678], ["Si", 0.1667, 0.5, 0.1087], ["Si", 0.3333, 0.8333, 0.1087], ["Si", 0.1667, 1.0, 0.1087], ["Si", 0.3333, 0.3333, 0.1087], ["Si", 0.5, 0.6667, 0.1087], ["Si", 0.5, 0.1667, 0.1087], ["Si", 0.6667, 0.5, 0.1087], ["Si", 0.8333, 0.8333, 0.1087], ["Si", 0.6667, 1.0, 0.1087], ["Si", 0.8333, 0.3333, 0.1087], ["Si", 0.0, 0.6667, 0.1087], ["Si", 0.0, 0.1667, 0.1087], ["C", 0.1667, 0.6667, 0.1223], ["C", 0.3333, 0.0, 0.1223], ["C", 0.1667, 0.1667, 0.1223], ["C", 0.3333, 0.5, 0.1223], ["C", 0.5, 0.8333, 0.1223], ["C", 0.5, 0.3333, 0.1223], ["C", 0.6667, 0.6667, 0.1223], ["C", 0.8333, 0.0, 0.1223], ["C", 0.6667, 0.1667, 0.1223], ["C", 0.8333, 0.5, 0.1223], ["C", 0.0, 0.8333, 0.1223], ["C", 0.0, 0.3333, 0.1223], ["Si", 0.1667, 0.6667, 0.163], ["Si", 0.3333, 0.0, 0.163], ["Si", 0.1667, 0.1667, 0.163], ["Si", 0.3333, 0.5, 0.163], ["Si", 0.5, 0.8333, 0.163], ["Si", 0.5, 0.3333, 0.163], ["Si", 0.6667, 0.6667, 0.163], ["Si", 0.8333, 0.0, 0.163], ["Si", 0.6667, 0.1667, 0.163], ["Si", 0.8333, 0.5, 0.163], ["Si", 0.0, 0.8333, 0.163], ["Si", 0.0, 0.3333, 0.163], ["C", 1.0, 0.5, 0.1765], ["C", 0.1667, 0.8333, 0.1765], ["C", 0.0, 0.0, 0.1765], ["C", 0.1667, 0.3333, 0.1765], ["C", 0.3333, 0.6667, 0.1765], ["C", 0.3333, 0.1667, 0.1765], ["C", 0.5, 0.5, 0.1765], ["C", 0.6667, 0.8333, 0.1765], ["C", 0.5, 1.0, 0.1765], ["C", 0.6667, 0.3333, 0.1765], ["C", 0.8333, 0.6667, 0.1765], ["C", 0.8333, 0.1667, 0.1765], ["Si", 1.0, 0.5, 0.2174], ["Si", 0.1667, 0.8333, 0.2174], ["Si", 0.0, 0.0, 0.2174], ["Si", 0.1667, 0.3333, 0.2174], ["Si", 0.3333, 0.6667, 0.2174], ["Si", 0.3333, 0.1667, 0.2174], ["Si", 0.5, 0.5, 0.2174], ["Si", 0.6667, 0.8333, 0.2174], ["Si", 0.5, 1.0, 0.2174], ["Si", 0.6667, 0.3333, 0.2174], ["Si", 0.8333, 0.6667, 0.2174], ["Si", 0.8333, 0.1667, 0.2174], ["C", 0.1667, 0.6667, 0.231], ["C", 0.3333, 0.0, 0.231], ["C", 0.1667, 0.1667, 0.231], ["C", 0.3333, 0.5, 0.231], ["C", 0.5, 0.8333, 0.231], ["C", 0.5, 0.3333, 0.231], ["C", 0.6667, 0.6667, 0.231], ["C", 0.8333, 0.0, 0.231], ["C", 0.6667, 0.1667, 0.231], ["C", 0.8333, 0.5, 0.231], ["C", 0.0, 0.8333, 0.231], ["C", 0.0, 0.3333, 0.231], ["H", 0.1667, 0.6667, 0.2541], ["H", 0.3333, 0.0, 0.2541], ["H", 0.1667, 0.1667, 0.2541], ["H", 0.3333, 0.5, 0.2541], ["H", 0.5, 0.8333, 0.2541], ["H", 0.5, 0.3333, 0.2541], ["H", 0.6667, 0.6667, 0.2541], ["H", 0.8333, 0.0, 0.2541], ["H", 0.6667, 0.1667, 0.2541], ["H", 0.8333, 0.5, 0.2541], ["H", 0.0, 0.8333, 0.2541], ["H", 0.0, 0.3333, 0.2541], ["Ga", 0.4201, 0.2486, 0.7095], ["O", 0.9569, 0.2883, 0.7379], ["Ta", 0.7232, 0.9726, 0.8146], ["Ta", 0.0962, 0.0193, 0.722], ["O", 0.1782, 0.0106, 0.9163], ["O", 0.5183, 0.6297, 0.6809], ["Ga", 0.1648, 0.495, 0.6468], ["Ga", 0.1385, 0.9302, 0.8414], ["Ga", 0.7561, 0.9186, 0.886], ["O", 0.2682, 0.4489, 0.8779], ["O", 0.9782, 0.2352, 0.9044], ["O", 0.3302, 0.8487, 0.9161], ["O", 0.6631, 0.8253, 0.626], ["N", 0.4578, 0.4224, 0.7254], ["O", 0.5139, 0.5014, 0.6267], ["O", 0.9968, 0.9855, 0.9646], ["Ta", 0.0709, 0.3615, 0.8713], ["O", 0.3319, 0.9018, 0.6852], ["O", 0.3624, 0.3165, 0.6743], ["O", 0.5169, 0.5037, 0.9641], ["O", 0.1567, 0.8341, 0.6279], ["O", 0.8197, 0.1331, 0.6272], ["O", 0.3183, 0.6572, 0.6259], ["O", 0.7966, 0.0217, 0.8522], ["O", 0.9112, 0.5871, 0.7972], ["O", 0.1558, 0.5483, 0.8106], ["O", 0.7127, 0.535, 0.8469], ["O", 0.0851, 0.0294, 0.8169], ["Ga", 0.383, 0.9078, 0.8399], ["O", 0.6028, 0.9513, 0.6763], ["O", 0.0097, 0.002, 0.6259], ["Ta", 0.7695, 0.9935, 0.6583], ["O", 0.1548, 0.3811, 0.6801], ["Ta", 0.0415, 0.6185, 0.8256], ["O", 0.1, 0.6538, 0.7316], ["Ta", 0.0167, 0.874, 0.9339], ["Ga", 0.676, 0.5156, 0.9472], ["O", 0.7361, 0.3075, 0.7753], ["Ga", 0.8372, 0.4856, 0.6537], ["O", 0.4543, 0.6805, 0.9135], ["Ta", 0.0122, 0.333, 0.9415], ["O", 0.2894, 0.0836, 0.7292], ["O", 0.7139, 0.5301, 0.9092], ["Ga", 0.3134, 0.8263, 0.6472], ["N", 0.5152, 0.0073, 0.9633], ["Ga", 0.5005, 0.5311, 0.7585], ["O", 0.0167, 0.7078, 0.9178], ["O", 0.3824, 0.7556, 0.8597], ["O", 0.9682, 0.6821, 0.6732], ["Ga", 0.7641, 0.4902, 0.7707], ["N", 0.321, 0.6922, 0.9627], ["O", 0.9985, 0.4832, 0.8582], ["Ga", 0.9741, 0.3154, 0.6983], ["Ga", 0.6389, 0.587, 0.7078], ["Ga", 0.5195, 0.0366, 0.6972], ["N", 0.8087, 0.8348, 0.6706], ["Ga", 0.9377, 0.6062, 0.7106], ["O", 0.8975, 0.4299, 0.6887], ["Ta", 0.519, 0.8556, 0.9395], ["O", 0.8529, 0.1973, 0.964], ["O", 0.9846, 0.7479, 0.8541], ["N", 0.6572, 0.7224, 0.8718], ["O", 0.661, 0.1367, 0.7253], ["O", 0.0578, 0.0987, 0.758], ["Ga", 0.6472, 0.659, 0.6499], ["Ga", 0.3431, 0.0316, 0.8973], ["Ga", 0.5492, 0.8075, 0.7505], ["O", 0.5453, 0.9604, 0.819], ["O", 0.2122, 0.6508, 0.6723], ["Ta", 0.2694, 0.7198, 0.7112], ["O", 0.3486, 0.1692, 0.9653], ["O", 0.0705, 0.2652, 0.8392], ["O", 0.1677, 0.3295, 0.6271], ["O", 0.7165, 0.7984, 0.8108], ["O", 0.8357, 0.6768, 0.9641], ["Ta", 0.0801, 0.1742, 0.7962], ["O", 0.7742, 0.5439, 0.7326], ["N", 0.3186, 0.0182, 0.8584], ["O", 0.4378, 0.6473, 0.7764], ["O", 0.0107, 0.4964, 0.9643], ["O", 0.1549, 0.3303, 0.9635], ["N", 0.6825, 0.3502, 0.6302], ["O", 0.6114, 0.5053, 0.7865], ["O", 0.6807, 0.5157, 0.6735], ["Ta", 0.1801, 0.6897, 0.936], ["O", 0.1416, 0.8187, 0.9645], ["Ta", 0.7784, 0.1818, 0.756], ["O", 0.6654, 0.3446, 0.9643], ["Ga", 0.5221, 0.3247, 0.6512], ["O", 0.1097, 0.5042, 0.9156], ["O", 0.6832, 0.9743, 0.7692], ["Ga", 0.3518, 0.4716, 0.6956], ["O", 0.4688, 0.9707, 0.6271], ["O", 0.642, 0.8257, 0.965], ["O", 0.1992, 0.8115, 0.8189], ["O", 0.4452, 0.5544, 0.833], ["O", 0.8386, 0.6861, 0.6264], ["Ga", 0.6301, 0.6034, 0.8209], ["Ga", 0.5035, 0.1661, 0.9485], ["O", 0.8944, 0.1304, 0.6849], ["Ta", 0.9861, 0.8578, 0.6575], ["O", 0.5243, 0.2053, 0.6848], ["Ga", 0.3129, 0.5312, 0.8046], ["O", 0.507, 0.1791, 0.9105], ["O", 0.4414, 0.8684, 0.731], ["O", 0.0019, 0.4922, 0.6284], ["O", 0.8836, 0.8606, 0.9035], ["O", 0.3365, 0.1828, 0.6273], ["O", 0.8875, 0.1527, 0.7964], ["N", 0.1073, 0.0423, 0.6794], ["O", 0.6387, 0.708, 0.7383], ["Ga", 0.1964, 0.1967, 0.6515], ["O", 0.2512, 0.3474, 0.7903], ["Ta", 0.4421, 0.6365, 0.8745], ["Ta", 0.7965, 0.6568, 0.8784], ["O", 0.9982, 0.8284, 0.7232], ["O", 0.3079, 0.5767, 0.7218], ["O", 0.6591, 0.9657, 0.9115]]}, "definitions": "The barrier for holes is the channel's valence edge less the insulator's, and that for electrons is the insulator's conduction edge less the channel's. By our own rule, the glass's valence edge passes over one filled level for every 20 anions, which in oxides usually puts it 0.2 to 0.7 eV under the highest, and with nitrogen can put it further. Its conduction edge passes over up to as many empty levels that are spread over fewer than ten atoms.", "run_times": ["r²SCAN and HSE06 on the channel's crystal (8 atoms): 8 s on 16 vCPUs (Intel Xeon).", "melt, quench and vibrations of the glass with PET-MAD, 6 runs (112 atoms): 1,549 to 3,136 s each on 4 vCPUs (AMD EPYC).", "r²SCAN relaxation of the glass in the DFT code, 6 runs (112 atoms): 292 to 611 s each on 16 vCPUs (Intel Xeon).", "levels of the glass in the DFT code, once with HSE06 and twice with dielectric-dependent PBE0, 6 runs (112 atoms): 520 to 586 s each on 16 vCPUs (Intel Xeon).", "melt and quench of the insulator on the channel with PET-MAD, 10 runs (286 atoms): 770 to 1,953 s each on 16 vCPUs (AMD EPYC, Intel Xeon).", "r²SCAN relaxation of the stack in the DFT code, 10 runs (382 atoms): 213 to 625 s each on 16 vCPUs (Intel Xeon)."]}